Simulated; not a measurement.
{"material": "NiAl(110) on B-ended NbB₂(0001) (aluminium diboride structure)", "family": "metal films on borides", "design": {"metal": "NiAl(110)", "substrate": "NbB2(0001):B"}, "interface": "NiAl(110) on B-ended NbB₂(0001) (aluminium diboride structure)", "metal_structure": "caesium chloride", "model": "A clean film on a clean face, at 0 K. It is strained to a common cell with at least six of its atoms to a layer, and never to a smaller one or a multiple of that, even where the two lattices match, so it usually meets the face at many different sites. The work of adhesion is the work to part them, or twice the metal's surface energy if that is less. The contact angle follows from it by the Young–Dupré equation.", "method": "r²SCAN+rVV10 with PAW at 450 eV, in the DFT code. The learned potential PET-MAD searched for the face's reconstruction and the film's placing, and DFT relaxed the lowest that it found, with the ceramic's lower half held and the film's outer layers rigid. There is no dipole correction. Each material's crystal and surface energy, and an insulator's band edges, were calculated once beforehand, and aren't among this design's timed runs.", "check_against_measurements": {"summary": "The work of adhesion was compared with published wetting, mostly read at second hand (Samsonov 1973, Passerone 2006 and 2007, and others). Nearly all is of liquid drops, whose works were divided by 0.78, the median ratio of the liquids' measured tensions to the calculated surface energies. On 18 pairs, changes were 1.21 J/m² off, against 1.36 for predicting none. All 18 were calculated to wet fully, though 13 were measured at over 90°, perhaps on oxidised faces. Each value is then twice the metal's surface energy, whatever the substrate. With one disputed pair, Cu on TiB₂, the method is no better than predicting no change. The height is unchecked. Those pairs are all on TiB₂, ZrB₂ and HfB₂, so the other borides are unchecked, as are films of Sb, Bi and compounds.", "properties": {"work of adhesion": {"bar": "missed, with an error in a change of 1.21 J/m² where at most 0.45 was allowed, and 55% of signs right where 80% were needed", "least_change_taken_as_resolved": "1.3 J/m²"}}}, "warnings": ["The film is perfectly ordered, and none of its elements is let gather at a face. Its contact angle is only formal."], "caution": "Some of these results are doubtful; see the notes after them.", "work_of_adhesion_J_per_m2": 3.35, "work_to_part_J_per_m2": 3.35, "work_to_part_before_sides_relax_J_per_m2": 4.47, "work_to_part_by_PET_MAD_J_per_m2": 2.51, "given_back_as_sides_relax_J_per_m2": {"film": 0.96, "ceramic": 0.16}, "contact_angle_degrees": 47, "metal_surface_energy_J_per_m2": 2.0, "ceramic_surface_energy_mean_of_both_faces_J_per_m2": 3.32, "first_layer_above_highest_ceramic_atom_angstrom": 1.76, "first_layer_to_nearest_ceramic_atom": {"Al–B": {"least_angstrom": 2.25, "mean_angstrom": 2.26, "film_atoms": 6, "film_atoms_near_the_least": 6, "near_means_within_angstrom": 0.35}, "Al–Nb": {"least_angstrom": 4.02, "mean_angstrom": 4.04, "film_atoms": 6, "film_atoms_near_the_least": 6, "near_means_within_angstrom": 0.35}, "Ni–B": {"least_angstrom": 2.1, "mean_angstrom": 2.14, "film_atoms": 6, "film_atoms_near_the_least": 6, "near_means_within_angstrom": 0.35}, "Ni–Nb": {"least_angstrom": 2.8, "mean_angstrom": 3.5, "film_atoms": 6, "film_atoms_near_the_least": 2, "near_means_within_angstrom": 0.35}}, "in_the_top_angstrom_of_a_cell_of_the_bare_face": "2 B", "area_angstrom2": 66.6, "film_principal_strains": [0.0228, -0.0605], "angle_as_laid_between_film_shortest_in_plane_bond_and_face_shortest_repeat_degrees": 27.0, "k_mesh": [5, 2, 1], "crystals": ["NiAl is indexed in Pm-3m, with a = 2.857 Å, as DFT relaxed it. It started from the Crystallography Open Database's entry 9008802, which PET-MAD relaxed first."], "structure_relaxed_by_PET_MAD": {"cell_angstrom": [[4.65, 2.684, 0.0], [-6.199, 10.738, 0.0], [0.0, 0.0, 27.386]], "elements": ["B", "B", "B", "B", "B", "B", "B", "B", "B", "B", "B", "B", "B", "B", "B", "B", "Nb", "Nb", "Nb", "Nb", "Nb", "Nb", "Nb", "Nb", "B", "B", "B", "B", "B", "B", "B", "B", "B", "B", "B", "B", "B", "B", "B", "B", "Nb", "Nb", "Nb", "Nb", "Nb", "Nb", "Nb", "Nb", "B", "B", "B", "B", "B", "B", "B", "B", "B", "B", "B", "B", "B", "B", "B", "B", "Nb", "Nb", "Nb", "Nb", "Nb", "Nb", "Nb", "Nb", "Al", "Al", "Al", "Al", "Al", "Al", "Ni", "Ni", "Ni", "Ni", "Ni", "Ni", "Al", "Al", "Al", "Al", "Al", "Al", "Ni", "Ni", "Ni", "Ni", "Ni", "Ni", "Al", "Al", "Al", "Al", "Al", "Al", "Ni", "Ni", "Ni", "Ni", "Ni", "Ni", "Al", "Al", "Al", "Al", "Al", "Al", "Ni", "Ni", "Ni", "Ni", "Ni", "Ni"], "positions_angstrom": [[0.004, 8.897, 13.834], [-3.14, 8.976, 13.836], [1.581, 6.272, 13.73], [-1.544, 6.252, 13.621], [3.072, 3.6, 13.646], [0.004, 3.545, 13.646], [-1.555, 11.643, 13.621], [1.576, 0.917, 13.73], [-3.059, 7.13, 13.834], [-1.552, 9.892, 13.834], [-1.572, 4.452, 13.731], [0.007, 7.148, 13.618], [-0.001, 1.827, 13.646], [1.581, 4.454, 13.646], [-4.653, 9.856, 13.619], [3.072, 1.782, 13.732], [-4.64, 8.041, 12.056], [-3.101, 10.744, 12.015], [-3.096, 5.366, 12.013], [-1.558, 8.07, 12.056], [-1.552, 2.692, 11.974], [0.004, 5.364, 11.998], [-0.002, 0.008, 11.997], [1.554, 2.682, 11.974], [-0.004, 8.951, 10.358], [-3.1, 8.946, 10.358], [1.543, 6.269, 10.335], [-1.552, 6.273, 10.347], [3.102, 3.579, 10.322], [-0.001, 3.582, 10.322], [-1.543, 11.627, 10.346], [1.551, 0.888, 10.335], [-3.1, 7.162, 10.357], [-1.548, 9.841, 10.358], [-1.552, 4.482, 10.335], [-0.008, 7.164, 10.346], [-0.0, 1.788, 10.322], [1.548, 4.475, 10.322], [-4.648, 9.834, 10.346], [3.106, 1.785, 10.334], [-4.65, 8.053, 8.665], [-3.1, 10.738, 8.665], [-3.1, 5.369, 8.665], [-1.55, 8.053, 8.665], [-1.55, 2.684, 8.665], [0.0, 5.369, 8.665], [0.0, 0.0, 8.665], [1.55, 2.684, 8.665], [-0.0, 8.948, 6.991], [-3.1, 8.948, 6.991], [1.549, 6.264, 6.991], [-1.55, 6.264, 6.991], [3.099, 3.579, 6.991], [-0.0, 3.579, 6.991], [-1.55, 11.632, 6.991], [1.549, 0.895, 6.991], [-3.099, 7.159, 6.991], [-1.549, 9.843, 6.991], [-1.549, 4.474, 6.991], [0.001, 7.159, 6.991], [0.001, 1.79, 6.991], [1.55, 4.474, 6.991], [-4.649, 9.843, 6.991], [3.1, 1.79, 6.991], [-4.649, 8.054, 5.5], [-3.1, 10.738, 5.5], [-3.1, 5.369, 5.5], [-1.55, 8.054, 5.5], [-1.55, 2.685, 5.5], [0.0, 5.369, 5.5], [0.0, 0.0, 5.5], [1.55, 2.685, 5.5], [-2.049, 6.245, 15.809], [-0.004, 2.69, 15.753], [-4.158, 9.858, 15.81], [0.258, 7.58, 15.808], [2.327, 4.023, 15.753], [-1.821, 11.214, 15.81], [-1.991, 8.814, 15.64], [0.04, 5.302, 14.81], [2.189, 1.557, 15.765], [-4.214, 7.292, 15.635], [-2.205, 3.805, 15.764], [-0.033, 0.069, 14.806], [-3.106, 8.053, 17.778], [-1.016, 4.49, 17.786], [0.999, 0.878, 17.783], [-0.781, 9.396, 17.777], [1.257, 5.8, 17.782], [3.376, 2.25, 17.788], [-0.932, 6.975, 17.831], [1.195, 3.289, 17.766], [-2.995, 10.546, 17.782], [-3.216, 5.561, 17.781], [-1.208, 2.082, 17.766], [-5.279, 9.134, 17.833], [-2.074, 6.266, 19.865], [-0.008, 2.687, 19.865], [-4.141, 9.845, 19.865], [0.25, 7.608, 19.865], [2.317, 4.029, 19.865], [-1.816, 11.187, 19.865], [-1.945, 8.727, 19.865], [0.121, 5.147, 19.865], [2.188, 1.568, 19.865], [-4.27, 7.384, 19.865], [-2.204, 3.805, 19.865], [-0.137, 0.226, 19.865], [-3.108, 8.056, 21.886], [-1.041, 4.476, 21.886], [1.025, 0.897, 21.886], [-0.783, 9.398, 21.886], [1.284, 5.818, 21.886], [3.35, 2.239, 21.886], [-0.912, 6.937, 21.886], [1.154, 3.358, 21.886], [-2.978, 10.516, 21.886], [-3.237, 5.595, 21.886], [-1.17, 2.015, 21.886], [-5.303, 9.174, 21.886]]}, "structure_relaxed_by_DFT": {"cell_angstrom": [[4.65, 2.684, 0.0], [-6.199, 10.738, 0.0], [0.0, 0.0, 27.386]], "elements": ["B", "B", "B", "B", "B", "B", "B", "B", "B", "B", "B", "B", "B", "B", "B", "B", "Nb", "Nb", "Nb", "Nb", "Nb", "Nb", "Nb", "Nb", "B", "B", "B", "B", "B", "B", "B", "B", "B", "B", "B", "B", "B", "B", "B", "B", "Nb", "Nb", "Nb", "Nb", "Nb", "Nb", "Nb", "Nb", "B", "B", "B", "B", "B", "B", "B", "B", "B", "B", "B", "B", "B", "B", "B", "B", "Nb", "Nb", "Nb", "Nb", "Nb", "Nb", "Nb", "Nb", "Al", "Al", "Al", "Al", "Al", "Al", "Ni", "Ni", "Ni", "Ni", "Ni", "Ni", "Al", "Al", "Al", "Al", "Al", "Al", "Ni", "Ni", "Ni", "Ni", "Ni", "Ni", "Al", "Al", "Al", "Al", "Al", "Al", "Ni", "Ni", "Ni", "Ni", "Ni", "Ni", "Al", "Al", "Al", "Al", "Al", "Al", "Ni", "Ni", "Ni", "Ni", "Ni", "Ni"], "positions_angstrom": [[0.002, 8.903, 13.794], [-3.138, 8.972, 13.795], [1.589, 6.27, 13.718], [-1.552, 6.254, 13.582], [3.067, 3.601, 13.606], [0.002, 3.541, 13.606], [-1.559, 11.637, 13.583], [1.574, 0.926, 13.718], [-3.062, 7.136, 13.795], [-1.551, 9.888, 13.796], [-1.575, 4.444, 13.719], [0.01, 7.155, 13.582], [-0.002, 1.829, 13.606], [1.582, 4.453, 13.606], [-4.648, 9.854, 13.582], [3.06, 1.784, 13.719], [-4.658, 8.068, 12.013], [-3.105, 10.746, 11.996], [-3.095, 5.361, 11.996], [-1.542, 8.04, 12.013], [-1.552, 2.688, 11.95], [-0.003, 5.374, 11.967], [0.002, -0.004, 11.967], [1.551, 2.682, 11.95], [-0.002, 8.947, 10.351], [-3.101, 8.948, 10.351], [1.541, 6.269, 10.333], [-1.551, 6.272, 10.331], [3.102, 3.578, 10.314], [-0.0, 3.582, 10.314], [-1.543, 11.628, 10.331], [1.55, 0.885, 10.333], [-3.098, 7.159, 10.351], [-1.548, 9.844, 10.351], [-1.55, 4.484, 10.333], [-0.007, 7.164, 10.331], [0.0, 1.787, 10.314], [1.548, 4.476, 10.314], [-4.649, 9.835, 10.331], [3.108, 1.785, 10.333], [-4.65, 8.053, 8.665], [-3.1, 10.738, 8.665], [-3.1, 5.369, 8.665], [-1.55, 8.053, 8.665], [-1.55, 2.684, 8.665], [0.0, 5.369, 8.665], [0.0, 0.0, 8.665], [1.55, 2.684, 8.665], [-0.0, 8.948, 6.991], [-3.1, 8.948, 6.991], [1.549, 6.264, 6.991], [-1.55, 6.264, 6.991], [3.099, 3.579, 6.991], [-0.0, 3.579, 6.991], [-1.55, 11.632, 6.991], [1.549, 0.895, 6.991], [-3.099, 7.159, 6.991], [-1.549, 9.843, 6.991], [-1.549, 4.474, 6.991], [0.001, 7.159, 6.991], [0.001, 1.79, 6.991], [1.55, 4.474, 6.991], [-4.649, 9.843, 6.991], [3.1, 1.79, 6.991], [-4.649, 8.054, 5.5], [-3.1, 10.738, 5.5], [-3.1, 5.369, 5.5], [-1.55, 8.054, 5.5], [-1.55, 2.685, 5.5], [0.0, 5.369, 5.5], [0.0, 0.0, 5.5], [1.55, 2.685, 5.5], [-2.045, 6.255, 15.774], [-0.003, 2.685, 15.719], [-4.16, 9.85, 15.774], [0.25, 7.581, 15.774], [2.322, 4.026, 15.72], [-1.806, 11.21, 15.774], [-2.004, 8.834, 15.593], [0.045, 5.291, 14.765], [2.204, 1.545, 15.733], [-4.202, 7.272, 15.591], [-2.211, 3.823, 15.733], [-0.046, 0.079, 14.766], [-3.104, 8.054, 17.725], [-1.01, 4.49, 17.731], [1.002, 0.879, 17.731], [-0.778, 9.396, 17.725], [1.26, 5.801, 17.731], [3.382, 2.253, 17.731], [-0.928, 6.97, 17.805], [1.201, 3.283, 17.728], [-2.995, 10.551, 17.734], [-3.211, 5.556, 17.734], [-1.208, 2.086, 17.728], [-5.279, 9.138, 17.806], [-2.071, 6.265, 19.816], [-0.005, 2.686, 19.816], [-4.138, 9.844, 19.816], [0.254, 7.607, 19.816], [2.32, 4.028, 19.816], [-1.813, 11.187, 19.816], [-1.942, 8.726, 19.816], [0.124, 5.147, 19.816], [2.191, 1.568, 19.816], [-4.267, 7.384, 19.816], [-2.2, 3.804, 19.816], [-0.134, 0.225, 19.816], [-3.104, 8.055, 21.836], [-1.038, 4.476, 21.836], [1.029, 0.896, 21.836], [-0.78, 9.397, 21.836], [1.287, 5.818, 21.836], [3.353, 2.239, 21.836], [-0.909, 6.936, 21.836], [1.158, 3.357, 21.836], [-2.975, 10.516, 21.836], [-3.234, 5.594, 21.836], [-1.167, 2.015, 21.836], [-5.3, 9.173, 21.836]]}, "notes_on_the_results": {"warnings": ["The first layer has been pulled out of shape. For 2 of its 6 Ni, the nearest atom of the film's other layers is 3.25 Å away, against 2.43 Å as it was laid. Parting the film just behind that layer wasn't calculated."]}, "run_times": ["search of a film's placings with PET-MAD (120 atoms): 71 s on 16 vCPUs (AMD EPYC).", "r²SCAN+rVV10 relaxation of a slab, 5 runs (48 to 120 atoms): 59 to 475 s each on 16 vCPUs (AMD EPYC, Intel Xeon)."]}